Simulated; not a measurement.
{"formula": "Ir(SO4)2", "space_group": "C2/m", "property": "Raman spectrum", "method": {"name": "harmonic modes at Γ, from force constants by displacements in r²SCAN+rVV10", "program": "The DFT code, with our own scripts for the modes and their symmetries", "known_error": "In our tests on 11 magnets with a gap, ten of them with a U, half of 62 measured Raman lines were met within 1.2%, and nine in ten within 3.8%; none of those crystals had an imaginary mode at Γ."}, "notes": ["Only a few kinds of bond are examined in naming a mode's motion, so it may also stretch others.", "Scattering by magnons is left out.", "A negative frequency is an imaginary one.", "Wavevectors q are in the reciprocal axes of the conventional cell.", "The values leave out spin–orbit coupling.", "The remaining notes are on the crystal's structure and ground state.", "Without a U, the gap in r²SCAN+rVV10 of a compound with moments on an open d shell can be several times too narrow.", "The magnetic orders were compared without spin–orbit coupling, which is strong on Ir, and can change which is lowest.", "r²SCAN+rVV10 can choose the wrong magnetic order, or give one to a crystal that really has none."], "caution": "Some of these results are doubtful; see the notes after them.", "values": {"lines_allowed_by_symmetry": 15, "strongest_line_cm-1": null, "strongest_line_percent_of_area": null, "strongest_line_efficiency_1e-9_per_cm_per_sr": null, "total_efficiency_1e-9_per_cm_per_sr": null, "lines": [{"frequency_cm-1": -432, "symmetry": "Bg", "kinetic_energy_and_motion": "O 85%, S 15%; stretches Ir–O"}, {"frequency_cm-1": 85, "symmetry": "Bg", "kinetic_energy_and_motion": "O 71%, S 29%; shifts SO₄ groups"}, {"frequency_cm-1": 161, "symmetry": "Ag", "kinetic_energy_and_motion": "O 81%, S 19%"}, {"frequency_cm-1": 229, "symmetry": "Bg", "kinetic_energy_and_motion": "O 100%; turns SO₄ groups"}, {"frequency_cm-1": 234, "symmetry": "Ag", "kinetic_energy_and_motion": "O 78%, S 22%; shifts SO₄ groups"}, {"frequency_cm-1": 316, "symmetry": "Ag", "kinetic_energy_and_motion": "O 71%, S 29%; shifts SO₄ groups"}, {"frequency_cm-1": 329, "symmetry": "Bg", "kinetic_energy_and_motion": "O 95%; bends SO₄ groups"}, {"frequency_cm-1": 490, "symmetry": "Bg", "kinetic_energy_and_motion": "O 88%; bends SO₄ groups"}, {"frequency_cm-1": 553, "symmetry": "Ag", "kinetic_energy_and_motion": "O 78%, S 22%; bends SO₄ groups"}, {"frequency_cm-1": 579, "symmetry": "Ag", "kinetic_energy_and_motion": "O 92%; bends SO₄ groups"}, {"frequency_cm-1": 681, "symmetry": "Ag", "kinetic_energy_and_motion": "O 75%, S 25%; bends SO₄ groups"}, {"frequency_cm-1": 826, "symmetry": "Bg", "kinetic_energy_and_motion": "O 61%, S 39%; stretches S–O antisymmetrically"}, {"frequency_cm-1": 903, "symmetry": "Ag", "kinetic_energy_and_motion": "O 89%; stretches S–O"}, {"frequency_cm-1": 962, "symmetry": "Ag", "kinetic_energy_and_motion": "O 76%, S 24%; stretches S–O antisymmetrically"}, {"frequency_cm-1": 1355, "symmetry": "Ag", "kinetic_energy_and_motion": "O 60%, S 40%; stretches S–O antisymmetrically"}], "optical_modes_by_where_symmetry_allows_them": {"Raman": "9Ag + 6Bg", "infrared": "6Au + 9Bu"}}, "structure": {"cell": {"a": 9.508, "b": 6.606, "c": 4.564, "beta": 100.96}, "sites": [["Ir", "2a", 0, 0, 0], ["S", "4i", 0.1981, 0, 0.6572], ["O", "4i", 0.1717, 0, 0.3186], ["O", "4i", 0.3482, 0, 0.76], ["O", "8j", 0.1161, 0.175, 0.7658]], "relaxed_in": "r²SCAN+rVV10", "starting_structure": "a calculated one from the Alexandria database"}, "ground_state": {"method": "r²SCAN+rVV10", "program": "dft", "energy_above_hull_meV_per_atom": 20, "magnetic_order": "antiferromagnetic"}, "notes_on_the_results": {"notes": ["In frozen waves, with the same functional and other k-points, the mode nearest to the one at 432i cm⁻¹ lies at 364i, so that frequency is doubtful.", "The lines' areas aren't calculated. The DFT code gives a magnet's only in a GGA, and in PBEsol without a U this one has no gap, or almost none.", "An imaginary frequency means that in r²SCAN+rVV10 the crystal would distort along that vibration. Moving the atoms along the vibration at 432i cm⁻¹ would lower the space group to P-1.", "Its harmonic spectrum, by frozen waves, has a mode of 382i cm⁻¹ at the zone-boundary point q = (1, 0, 0), so the crystal may distort at 0 K, and all of this is for the undistorted structure."]}, "run_times": {"this_property": ["r²SCAN+rVV10 finite-difference Γ-point phonons with their ground state (22 atoms, 144 k-points, spin-polarised): 25 min on 16 vCPUs (Intel Xeon).", "PBEsol single point (22 atoms, 36 k-points, spin-polarised): 27 s on 4 vCPUs (Intel Xeon).", "Together these used 6.6 vCPU-hours."]}}